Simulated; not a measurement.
{"formula": "Gd2V2O7", "space_group": "P-1", "property": "electric field gradients and quadrupole couplings", "method": {"name": "r²SCAN+U (U = 1 eV on V)", "program": "dft", "known_error": "In our tests on 74 crystals, none a known magnet or with a U, 83 quadrupole couplings lay typically 10% from the measured ones, but small ones can be far off, and in four salts with nearly degenerate d orbitals Fe's Mössbauer splittings were mostly 1.6 to 3 times too large."}, "notes": ["The gradients are for atoms at rest. Vzz is the tensor's principal value of largest size. A coupling is the size of eQVzz/h, for the isotope's tabulated quadrupole moment Q (Stone, IAEA, INDC(NDS)-0833, 2021). A site's number counts its element's sites in the structure's order.", "Spin–orbit coupling is left out, which can move the gradients at and beside Gd. In our tests it moved some heavy elements' by next to nothing, and Bi's in Bi₂Se₃ by over half.", "The gradient at Gd1 and Gd2 is less sure than the known error says: in our tests on three metals, Gd's was 0.4 to 1.6 times the measured one.", "The gradients are those of the magnetic state, whose order, uneven filling of the orbitals or slight distortion can give a site a gradient or an asymmetry that the structure's symmetry forbids. Where it makes a site's atoms differ, the largest is given. An NQR line leaves out the hyperfine field of that order, which would split it.", "The remaining notes are on the crystal's structure and ground state.", "In our tests on oxides, the gap in r²SCAN with a U missed measured ones by 0.5 eV on average, and was about as often too wide as too narrow.", "r²SCAN+U can choose the wrong magnetic order, or give one to a crystal that really has none."], "caution": "Some of these results are doubtful; see the notes after them.", "structure": {"cell": {"a": 6.733, "b": 6.869, "c": 6.933, "alpha": 87.02, "beta": 63.43, "gamma": 85.34}, "sites": [["Gd", "2i", 0.2224, 0.4093, 0.2227], ["Gd", "2i", 0.2437, 0.8452, 0.828], ["V", "2i", 0.2242, 0.9274, 0.3469], ["V", "2i", 0.3111, 0.3368, 0.7076], ["O", "2i", 0.0195, 0.8854, 0.6382], ["O", "2i", 0.1408, 0.1819, 0.9313], ["O", "2i", 0.1528, 0.4633, 0.5912], ["O", "2i", 0.2327, 0.7594, 0.1743], ["O", "2i", 0.3791, 0.5154, 0.8524], ["O", "2i", 0.403, 0.1312, 0.236], ["O", "2i", 0.4451, 0.8099, 0.445]], "relaxed_in": "r²SCAN+U (U = 1 eV on V)", "starting_structure": "a calculated one from the Alexandria database"}, "values": {"sites": {"Gd1": {"Vzz_1e21_V_per_m2": 21.4, "asymmetry": 0.96, "isotope": "155Gd", "quadrupole_coupling_size_MHz": 658, "highest_NQR_line_MHz": 376}, "Gd2": {"Vzz_1e21_V_per_m2": -22.2, "asymmetry": 0.8, "isotope": "155Gd", "quadrupole_coupling_size_MHz": 682, "highest_NQR_line_MHz": 376}, "V1": {"Vzz_1e21_V_per_m2": 7.58, "asymmetry": 0.71, "Vzz_axis": "towards a neighbouring O", "isotope": "51V", "quadrupole_coupling_size_MHz": 9.53, "highest_NQR_line_MHz": 1.93}, "V2": {"Vzz_1e21_V_per_m2": -6.22, "asymmetry": 0.18, "Vzz_axis": "at 62° to its shortest bond (to O)", "isotope": "51V", "quadrupole_coupling_size_MHz": 7.82, "highest_NQR_line_MHz": 1.67}, "O1": {"Vzz_1e21_V_per_m2": 0.9, "asymmetry": 0.43, "isotope": "17O", "quadrupole_coupling_size_MHz": 0.556, "highest_NQR_line_MHz": 0.161}, "O2": {"Vzz_1e21_V_per_m2": -2.73, "asymmetry": 0.49, "isotope": "17O", "quadrupole_coupling_size_MHz": 1.69, "highest_NQR_line_MHz": 0.485}, "O3": {"Vzz_1e21_V_per_m2": -1.25, "asymmetry": 0.97, "isotope": "17O", "quadrupole_coupling_size_MHz": 0.773, "highest_NQR_line_MHz": 0.205}, "O4": {"Vzz_1e21_V_per_m2": -1.93, "asymmetry": 0.26, "isotope": "17O", "quadrupole_coupling_size_MHz": 1.19, "highest_NQR_line_MHz": 0.353}, "O5": {"Vzz_1e21_V_per_m2": 2.6, "asymmetry": 0.97, "isotope": "17O", "quadrupole_coupling_size_MHz": 1.61, "highest_NQR_line_MHz": 0.428}, "O6": {"Vzz_1e21_V_per_m2": -3.53, "asymmetry": 0.61, "isotope": "17O", "quadrupole_coupling_size_MHz": 2.19, "highest_NQR_line_MHz": 0.617}, "O7": {"Vzz_1e21_V_per_m2": 2.17, "asymmetry": 0.32, "isotope": "17O", "quadrupole_coupling_size_MHz": 1.34, "highest_NQR_line_MHz": 0.395}}}, "ground_state": {"method": "r²SCAN+U", "program": "dft", "energy_above_hull_meV_per_atom": 80, "magnetic_order": "ferrimagnetic", "kind_of_order_is_decided_in_this_method": false}, "notes_on_the_results": {"notes": ["By Löwdin's projections, V1's d orbitals hold 3.24 electrons, and dxy + dx²−y² − (dxz + dyz)/2 − dz² is +0.48, with z along the axis of Vzz; V2's d orbitals hold 3.27 electrons, and dxy + dx²−y² − (dxz + dyz)/2 − dz² is −0.48, with z along the axis of Vzz. These counts move charge from anions to cations, so they compare only between sites with like neighbours, and to about 0.03 electron. A positive imbalance makes Vzz more positive, but uneven p orbitals, which aren't counted, often outweigh it.", "Where the asymmetry is near 1, Vzz's sign and axis say little.", "The remaining notes are on the crystal's structure and ground state.", "Another structure of this formula, one from the Materials Project in space group Fd-3m, lies 18 meV per atom below the crystal.", "The magnetic order is undecided, since the lowest states are too close to rank with confidence.", "The gap depends on the order: in r²SCAN+U and on the same k-points, another state, with opposed spins and no net moment, has a gap that is 0.12 eV wider.", "The electrons with a U may settle in several states, and this is the lowest that a search found in this cell."]}, "run_times": {"this_property": ["r²SCAN+U single point with electric field gradients (22 atoms, 180 k-points, spin-polarised): 3.6 min on 16 vCPUs (AMD EPYC).", "r²SCAN+U single point (22 atoms, 180 k-points, spin-polarised): 3.2 min on 16 vCPUs (AMD EPYC).", "Together these used 1.8 vCPU-hours."]}}